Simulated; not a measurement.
{"formula": "EuCO2Cl", "space_group": "C2/m", "property": "Mössbauer parameters", "of": {"nucleus": "151Eu"}, "method": {"name": "r²SCAN", "program": "dft", "known_error": "In our tests its isomer shifts missed 26 measured ones by 1.3 mm/s on average, of a range of 14."}, "notes": ["The parameters are for atoms at rest. Velocities are for the γ ray of 21.54 keV. The coupling is eQVzz, for the ground level's tabulated quadrupole moment Q of +903 mb (Stone, IAEA, INDC(NDS)-0833, 2021).", "The isomer shift is against EuF₃, from the density at the nucleus by a straight line that is fitted to the measured shifts of 26 sites. It spreads the shifts of Eu(II) about half as widely again as they are measured. For Eu(III) it has held only in oxides and a fluoride. Beside Cl and Br, r²SCAN left that ion partly divalent, and its shift 4 mm/s too low. We haven't compared this nucleus's calculated couplings with measured ones.", "Spin–orbit coupling is left out, which can move the gradients at and beside Eu. In our tests it moved some heavy elements' by next to nothing, and Bi's in Bi₂Se₃ by over half.", "The gradients are those of the magnetic state, whose order, uneven filling of the orbitals or slight distortion can give a site a gradient or an asymmetry that the structure's symmetry forbids.", "The remaining notes are on the crystal's structure and ground state.", "r²SCAN can make the volume of a compound of divalent Eu 5% too small.", "r²SCAN puts europium's filled 4f states too high, so the real gap may be much wider than r²SCAN's.", "r²SCAN can choose the wrong magnetic order, or give one to a crystal that really has none."], "caution": "The crystal's structure or ground state is in some doubt; see the notes after the results.", "structure": {"cell": {"a": 5.947, "b": 5.815, "c": 9.023, "beta": 95.07}, "sites": [["Eu", "4i", 0.1981, 0, 0.2716], ["C", "4g", 0, 0.3706, 0], ["O", "8j", 0.0555, 0.2688, 0.8841], ["Cl", "4i", 0.2643, 0, 0.6073]], "relaxed_in": "r²SCAN", "starting_structure": "a calculated one, made by putting other elements into a structure from the Materials Project or the Crystallography Open Database and relaxing it with the learned potential PET-OMat"}, "values": {"sites": {"Eu": {"isomer_shift_mm_per_s": -12.2, "quadrupole_coupling_mm_per_s": -6.0, "Vzz_1e21_V_per_m2": -4.78, "asymmetry": 0.48, "Vzz_axis": "at 34° to its shortest bond (to O)"}}}, "ground_state": {"method": "r²SCAN", "program": "dft", "energy_above_hull_meV_per_atom": 48, "magnetic_order": "ferromagnetic", "kind_of_order_is_decided_in_this_method": false}, "notes_on_the_results": {"notes": ["No hyperfine field is given, since in our tests at Eu and Gd its contact part was 3 to 8 times the whole measured field.", "The remaining notes are on the crystal's structure and ground state.", "Going by its formulas, the lowest mixture of competing phases holds more trivalent Eu than the crystal does. r²SCAN binds that ion too weakly, and so puts the crystal too low against that mixture.", "The magnetic order is undecided, since the lowest states are too close to rank with confidence."]}, "run_times": {"this_property": ["r²SCAN single point with electric field gradients (10 atoms, 256 k-points, spin-polarised): 30 s on 16 vCPUs (Intel Xeon)."]}}